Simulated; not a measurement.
{"fragment": "RhF", "formula": "RhF", "covered_by": "Si*, 16 in the cell, or 15.9 a nm²", "face": "Rh(111)", "about": "Part of a network of reactions for the thermal atomic layer deposition of Rh on itself. The slab was cut from the crystal at rev-vdW-DF2's lattice (a = 3.811 Å), and is 6.6 Å thick, with its lowest 50% of atoms held. In rev-vdW-DF2's tests of this slab with Cl, CO and an adatom, a finer k-mesh than the energies' moved an energy of adsorption by up to 0.01 eV (0.6%), a wider cell (where the site was the same) by 0.04 eV (2.1%), and more held layers by 0.06 eV (3.0%), where the percentages are of those energies' mean size. The clean slab has no moment in rev-vdW-DF2, but r²SCAN+rVV10 has a magnetic state that is 3 meV an atom lower, which isn't used.", "method": "Plane-wave PAW DFT in our DFT code. rev-vdW-DF2 made the structures and vibrations, from starts that learned potentials proposed, and r²SCAN+rVV10, optB88-vdW and RPBE are single points on those structures. optB88-vdW is close kin to rev-vdW-DF2, so their agreement shows little. RPBE has no dispersion, so it binds large fragments too weakly, to the slab and to each other. A star marks what is adsorbed. Energies are electronic, with no zero-point energy unless they say so. PET-MAD ran with D3 dispersion. The slab is Rh64, with its lowest 32 atoms held, in a cell of 1.01 nm² by 25 Å, with a dipole correction. Its k-mesh is 2×2 shifted for structures and 3×3 shifted for energies, which are extrapolated from a Gaussian smearing of 0.2 eV. Each energy had a search for lower electronic states. rev-vdW-DF2's also tested for a magnet, and the other methods have spin only where it found one. In a bond or a structure the slab's atoms are marked (s) and the layer's (l), and z is from the slab's highest atom under the layer alone. Atoms count as bonded within 1.22 times the sum of their covalent radii plus 0.1 Å, and hollows of different stacking aren't told apart. Wavenumbers are with the slab held still, so by the reduced mass the stretch of a bond to one of its atoms is too low, by up to about half where that atom is much the lighter. The layer is held still too, so the stretch of a heavy atom's bond to one of its light atoms can be several times too low. The layer serves as the surface. Its atoms stay near their places in the lowest arrangement found in which all touch the slab, and none of the slab's moves by over about 1.8 Å. Each energy is taken against that layer alone. Whatever the equation names is added to the whole layer. Whether such a layer would form, or last at a process's temperature, isn't tested here.", "the_layer_alone_in_rev-vdW-DF2": {"copies_by_their_bonds": {"Si to 3 Rh": 16}, "contacts_of_bonding_length_between_copies": {"Si–Si": 48}}, "known_errors": ["Against 9 binding energies of H, O and small molecules on Ru, Rh and Ir, derived from measurements, the mean absolute error was 0.33 eV (29% of the mean size) in rev-vdW-DF2, 0.49 (43%) in r²SCAN+rVV10, 0.33 (29%) in optB88-vdW and 0.29 (25%) in RPBE. In rev-vdW-DF2, all of them were too strong. RPBE's error is mostly that of NH₃ and two alkanes, which it binds too weakly or not at all. In rev-vdW-DF2, 7 differences between them of over 0.2 eV (0.61 on average) were 25% off, and 100% had the right sign. So rev-vdW-DF2 missed our pass mark (0.2 eV and 25%, with differences under 50% off and 85% right in sign). Trends between faces are barely tested. No measured case had a halogen, a precursor or a large ligand, or was on Mo or a compound.", "In all 26 whole reactions that were checked against tabulated enthalpies (of metal halides, carbonyls and RuO₄), all four methods put the way from the gaseous precursor to the film too far uphill, by a mean 1.6 to 1.9 eV a molecule (47% to 57% of the mean size). Their spread doesn't show this error, and how it's shared among the steps is unknown.", "That check is of clean faces. Among spectators only two values were checked, water's binding among O on Ru and CO's barrier to burning among O on Rh (with 0.44 of a layer, against the measured 0.5), and the mean absolute error was 0.18 eV (20% of the mean size) in rev-vdW-DF2, 0.33 (37%) in r²SCAN+rVV10, 0.18 (21%) in optB88-vdW and 0.27 (30%) in RPBE. These are too few for a pass.", "A lower arrangement may exist. A fragment that is no step's reactant has seldom had such a start.", "Of 161 random states and tops on covered faces, a search twice as long from another seed found one lower by over 0.1 eV for 29 (18%), by 1.12 eV at most, and only a higher one for 25. It found one for 1 of the 2 that had none.", "In 14 random cases with no spin in the narrower cells, VASP's r²SCAN+rVV10 gave the saddles' heights over their two ends within 0.008 eV of this program's on average (1.0% of their mean size), and 0.04 eV at worst."], "search": "The learned potential PET-MAD relaxed 40 starts, and then 16 changes to the lowest. Another learned potential relaxed the lowest again, with more starts. DFT relaxed 3 of the proposed structures.", "reaction": "Rh(solid) + HF(g) → RhF* + 0.5 H2(g)", "its_energy_eV": {"covered": {"rev-vdW-DF2": -0.52, "r²SCAN+rVV10": -0.83, "optB88-vdW": -0.6, "RPBE": -0.62, "range": "0.31 eV, 48% of their mean size (0.31 eV without RPBE)", "signs": "agree"}, "clean": {"rev-vdW-DF2": 1.03, "r²SCAN+rVV10": 1.02, "optB88-vdW": 0.92, "RPBE": 1.01}}, "rise_from_the_clean_face_eV": {"rev-vdW-DF2": -1.55, "r²SCAN+rVV10": -1.85, "optB88-vdW": -1.53, "RPBE": -1.62, "range": "0.32 eV, 20% of their mean size (0.32 eV without RPBE)", "signs": "agree"}, "in_rev-vdW-DF2": {"bonded": "Rh to 1 Rh and 3 Si", "bonded_on_the_clean_face": "Rh to 3 Rh", "bonds_to_the_slab_Å": {"Rh1–Si(l)": [2.26, 2.26, 2.26], "Rh1–Rh(s)": [3.08]}, "own_bonds_Å": {"Rh1–F2": 1.92}, "bader_charge_e": -1.28, "bader_charges_e": {"Rh1": -0.69, "F2": -0.59}, "work_function_eV": {"the_layer_alone": 5.14, "with_it": 5.89}, "wavenumbers_cm-1": "57 59 177 179 179 558", "structure_Å": "Rh1 0.00 0.00 3.21; F2 0.01 -0.01 5.13; Rh(s) -0.01 0.00 0.13; Si(l) -0.02 -1.81 1.87; Si(l) -1.57 0.91 1.87; Si(l) 1.56 0.92 1.87"}, "run_times": ["a search for a fragment's layers with the learned potential PET-MAD (84 atoms): 1,274 s on 16 vCPUs (AMD EPYC).", "anneals by molecular dynamics, and relaxations with a learned potential, and not DFT (80 atoms): 94 s on one shared H100.", "relaxations with a learned potential, and not DFT, 2 runs (80 to 82 atoms): 3 to 10 s each on one shared H100.", "rev-vdW-DF2 relaxation of a slab in our DFT code, 8 runs (80 to 82 atoms): 31 to 218 s each on 16 vCPUs (AMD EPYC, Intel Xeon).", "rev-vdW-DF2 single point on a slab in our DFT code, with a search for lower electronic states, 4 runs (80 to 82 atoms): 25 to 755 s each on 16 vCPUs (AMD EPYC, Intel Xeon).", "a search for a fragment's poses with the learned potential PET-MAD (82 atoms): 137 s on 16 vCPUs (AMD EPYC).", "r²SCAN+rVV10 single point on a slab in our DFT code, with a search for lower electronic states, 2 runs (80 to 82 atoms): 147 to 162 s each on 16 vCPUs (AMD EPYC).", "optB88-vdW single point on a slab in our DFT code, with a search for lower electronic states, 2 runs (80 to 82 atoms): 47 to 74 s each on 16 vCPUs (AMD EPYC, Intel Xeon).", "RPBE single point on a slab in our DFT code, with a search for lower electronic states, 2 runs (80 to 82 atoms): 47 to 55 s each on 16 vCPUs (AMD EPYC, Intel Xeon).", "rev-vdW-DF2 force constants of an adsorbate by finite differences in our DFT code (82 atoms): 253 s on 16 vCPUs (Intel Xeon)."]}